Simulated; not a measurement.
{"formula": "LiSc3Pa3S8", "space_group": "R-3m", "property": "band gap", "method": {"name": "HSE06, without phonons or spin–orbit coupling", "program": "dft", "known_error": "In our tests HSE06 left no gap in two magnets that are measured to have one of about 1 eV or more."}, "notes": ["The calculation keeps the crystal's symmetry, so it could miss a gap that needs orbitals or charges to order, or atoms to pair.", "The remaining notes are on the crystal's structure and ground state.", "Few compounds of Pa have been made, so a missing competing phase is likelier than usual.", "A partly filled 5f shell has several states in r²SCAN, and a calculation can end in one that is up to 0.1 eV per atom above the lowest, with another gap and another ranking of the magnetic orders. In our tests, r²SCAN's volumes for metals with moments on uranium, plutonium or americium ran from 6% too small to 15% too large.", "The ground state's moments on protactinium are the spins alone, without the orbital moments that spin–orbit coupling brings. The real moments on protactinium, and their order, may be quite different, and in many such metals they vanish.", "DFT can miss strong correlation in the 5f bands of protactinium, so the real states at the Fermi level may be quite different.", "r²SCAN can give a metal moments that are too large, or that the real one lacks, and can choose the wrong order."], "values": {"band_gap_eV": 0.0}, "structure": {"cell": {"a": 7.476, "c": 19.052}, "sites": [["Li", "3a", 0, 0, 0], ["Sc", "9e", 0.5, 0, 0], ["Pa", "9d", 0.5, 0, 0.5], ["S", "6c", 0, 0, 0.2578], ["S", "18h", 0.1644, 0.8356, 0.5889]], "relaxed_in": "r²SCAN", "starting_structure": "a calculated one from the Alexandria database"}, "ground_state": {"method": "r²SCAN", "program": "dft", "energy_above_hull_meV_per_atom": 34, "band_gap_eV": 0.0, "band_gap_with_spin_orbit_eV": 0.0, "magnetic_order": "ferromagnetic"}, "notes_on_the_results": {"notes": ["Neither spin has a gap at the Fermi level in HSE06."]}, "run_times": {"this_property": ["HSE06 single point with band energies (15 atoms, 4×4×4 k-mesh, bands at 3 k-points, spin-polarised): 19 min on 16 vCPUs (Intel Xeon).", "HSE06 single point with band energies (15 atoms, 4×4×4 k-mesh, bands at 3 k-points, spin-polarised): 7.6 min on 32 vCPUs (Intel Xeon).", "PBEsol+U single point, 3 runs (15 atoms, 2×2×2 k-mesh, spin-polarised): 14 to 36 s each on 4 vCPUs (Intel Xeon), summing to 64 s.", "PBEsol+U search for the lowest filling of the orbitals (15 atoms, 2×2×2 k-mesh, spin-polarised, light settings): 24 s on 4 vCPUs (Intel Xeon).", "Together these used 9.3 vCPU-hours."]}}